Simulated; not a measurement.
{"formula": "Zr2Mo3Cr", "space_group": "R-3m", "property": "electric field gradients and quadrupole couplings", "method": {"name": "r²SCAN", "program": "dft", "known_error": "In our tests on 74 crystals, none a known magnet or with a U, 83 quadrupole couplings lay typically 10% from the measured ones, but small ones can be far off, and in four salts with nearly degenerate d orbitals Fe's Mössbauer splittings were mostly 1.6 to 3 times too large."}, "notes": ["The gradients are for atoms at rest. Vzz is the tensor's principal value of largest size. A coupling is the size of eQVzz/h, for the isotope's tabulated quadrupole moment Q (Stone, IAEA, INDC(NDS)-0833, 2021).", "The gradients are those of the magnetic state, whose order, uneven filling of the orbitals or slight distortion can give a site a gradient or an asymmetry that the structure's symmetry forbids. Where it makes a site's atoms differ, the largest is given. An NQR line leaves out the hyperfine field of that order, which would split it.", "The remaining notes are on the crystal's structure and ground state.", "r²SCAN puts the magnetic metals Cr, Fe and Co too low in energy beside many of their compounds, so one that has been made can seem unstable, most of all where that element is among its competing phases.", "r²SCAN can give a metal moments that are too large, or that the real one lacks, and can choose the wrong order."], "caution": "Some of these results are doubtful; see the notes after them.", "values": {"sites": {"Zr": {"Vzz_1e21_V_per_m2": -1.98, "asymmetry": 0.0, "isotope": "91Zr", "quadrupole_coupling_size_MHz": 8.41, "highest_NQR_line_MHz": 2.52}, "Mo": {"Vzz_1e21_V_per_m2": -4.71, "asymmetry": 0.53, "isotope": "95Mo", "quadrupole_coupling_size_MHz": 2.51, "highest_NQR_line_MHz": 0.716}, "Cr": {"Vzz_1e21_V_per_m2": -1.44, "asymmetry": 0.0, "Vzz_axis": "along c", "isotope": "53Cr", "quadrupole_coupling_size_MHz": 5.24, "highest_NQR_line_MHz": 2.62}}}, "structure": {"cell": {"a": 5.25, "c": 13.356}, "sites": [["Zr", "6c", 0, 0, 0.3753], ["Mo", "9d", 0.5, 0, 0.5], ["Cr", "3a", 0, 0, 0]], "relaxed_in": "r²SCAN", "starting_structure": "a calculated one from the Alexandria database"}, "ground_state": {"method": "r²SCAN", "program": "dft", "energy_above_hull_meV_per_atom": 35, "magnetic_order": "antiferromagnetic"}, "notes_on_the_results": {"notes": ["By Löwdin's projections, Cr's d orbitals hold 5.02 electrons, and dxy + dx²−y² − (dxz + dyz)/2 − dz² is −0.01, with z along the axis of Vzz. These counts move charge from anions to cations, so they compare only between sites with like neighbours, and to about 0.03 electron. A positive imbalance makes Vzz more positive, but uneven p orbitals, which aren't counted, often outweigh it.", "At Zr and Mo, a coarser mesh of k-points may change the gradient by up to a quarter, or by 0.04 × 10²¹ V/m² where it is small."]}, "run_times": {"this_property": ["r²SCAN single point with electric field gradients, 2 runs (12 atoms, spin-polarised): 22 s (500 k-points) and 31 s (864 k-points) on 16 vCPUs (AMD EPYC).", "r²SCAN single point (12 atoms, 500 k-points, spin-polarised): 24 s on 16 vCPUs (AMD EPYC).", "Together these used 21 vCPU-minutes."]}}